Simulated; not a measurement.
{"formula": "C6HOF5", "space_group": "P2_1/c", "property": "refractive index and optical absorption", "method": {"name": "r²SCAN+rVV10 by independent particles, moved to HSE06's gap, without excitons, local fields, phonons or spin–orbit coupling", "program": "dft", "known_error": "In our tests on three crystals of molecules or rare-gas atoms the refractive index was 6 to 9% too high, partly because their relaxed cells are denser than the measured ones."}, "notes": ["Local fields, which are strong in a molecule or a molecular ion, would lower the index most along its bonds, and can halve the birefringence, though they hardly changed a carbonate's.", "The onsets rest on HSE06's gap, which is too narrow in such crystals, and leave out excitons, which lower a real edge and so take back much of that error, or reverse it. In our two tests, that gap lay 0.3 and 0.4 eV above the measured edge of absorption.", "The remaining notes are on the crystal's structure and ground state.", "In a crystal of molecules, the gap in r²SCAN+rVV10 was typically 35 to 45% narrower than by G₀W₀ in our tests."], "values": {"refractive_index_at_long_wavelengths": 1.66, "electronic_permittivity": 2.76, "refractive_index_at_589_nm": 1.69, "refractive_index_at_589_nm_by_polarisation": {"at 22° from c": 1.57, "along b": 1.66, "at 36° from a": 1.84}, "birefringence_at_long_wavelengths": 0.25, "birefringence_at_589_nm": 0.273, "abbe_number": 28, "onset_of_direct_absorption_at_1_per_μm_eV": 5.66, "onset_above_band_gap_eV": 1.21, "onset_of_direct_absorption_at_10_per_μm_eV": 5.7, "direct_absorption_at_589_nm_per_μm": 0, "efficiency_of_an_ideal_solar_cell_0.5_μm_thick_by_direct_absorption_percent": 0.0}, "structure": {"cell": {"a": 12.47, "b": 4.64, "c": 9.961, "beta": 103.83}, "sites": [["C", "4e", 0.1355, 0.0291, 0.4466], ["C", "4e", 0.1733, 0.2159, 0.5563], ["C", "4e", 0.2067, 0.678, 0.917], ["C", "4e", 0.2813, 0.1954, 0.633], ["C", "4e", 0.3148, 0.6948, -0.0057], ["C", "4e", 0.3542, -0.0084, 0.6042], ["H", "4e", 0.4834, 0.143, 0.7334], ["O", "4e", 0.4601, 0.532, 0.1784], ["F", "4e", 0.0327, 0.0493, 0.3705], ["F", "4e", 0.1063, 0.0868, 0.0889], ["F", "4e", 0.1714, 0.6404, 0.3123], ["F", "4e", 0.3173, 0.1217, 0.2382], ["F", "4e", 0.3829, 0.609, 0.4611]], "relaxed_in": "r²SCAN+rVV10", "starting_structure": "a measured one from the Crystallography Open Database"}, "ground_state": {"method": "r²SCAN+rVV10", "program": "dft", "energy_above_hull_meV_per_atom": 333, "magnetic_order": "none"}, "notes_on_the_results": {"notes": ["Every transition is moved up by 1.06 eV, which makes the least direct gap 4.56 eV, as in HSE06. The band gap in HSE06 is 4.46 eV, and without phonons nothing is absorbed between the two.", "The transition across r²SCAN+rVV10's least direct gap, at Γ, is forbidden or nearly so: its Kane energy 2|p|²/m is under 0.01 eV. The first transition at that point whose mean Kane energy is 1 eV or more lies 1.40 eV higher.", "Direct absorption that is under 1 per μm, but can still matter in a thick piece, begins at the least direct gap of 4.56 eV.", "Some polarisation reaches 1 per μm at 5.64 eV, and at 5.73 eV all of them do, a spread of 0.08 eV. The first polarisation lies at 42° from a and the last at 27° from c, 89° apart.", "Up to 12 eV, the mean ε₂, smoothed by 0.1 eV, has peaks of 9.8 at 6.1 eV, 0.32 at 8.4 eV, 0.73 at 10.5 eV and 1.3 at 11.5 eV.", "The remaining notes are on the crystal's structure and ground state.", "Its volume ends 10% smaller than in the measured structure from which it began. The calculation leaves out thermal and zero-point expansion."]}, "run_times": {"this_property": ["HSE06 single point with band energies (52 atoms, 12 k-points, bands at 7 k-points): 23 s on 16 vCPUs (AMD EPYC).", "r²SCAN+rVV10 single point with independent-particle optics (52 atoms, 30 k-points, 264 bands, k·p interpolation between the k-points): 53 s on 16 vCPUs (Intel Xeon).", "r²SCAN+rVV10 single point with independent-particle optics (52 atoms, 30 k-points, 1 k-point for the optics, 81 empty bands): 32 s on 16 vCPUs (Intel Xeon).", "Together these used 29 vCPU-minutes."]}}